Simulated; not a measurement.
{"material": "amorphous As₃₇S₃₉Se₂₄", "nominal_atomic_percent": {"As": 37.0, "S": 39.0, "Se": 24.0}, "how_its_cells_were_made": "A learned potential (a NEP) cooled 6 melts of about 99 atoms (starting temperature 1200 K) at 0.7 K/ps, under 0.3 GPa, and another, PET-MAD, annealed them. VASP, in r²SCAN+rVV10 without spin, then relaxed each glass's atoms and volume at 0 K. The melts were cooled under a load, which was chosen to bring six trial glasses near their measured densities. So fast a quench leaves more disorder than a real glass has, and the composition may really crystallise or unmix.", "cell": "Number 4 of 5. One cell's values scatter about the glass's.", "atoms_in_the_cell": {"As": 38, "S": 40, "Se": 24}, "structure": {"method": "A learned potential's quench, last relaxed in r²SCAN+rVV10 by our DFT code.", "cubic_cell_side_angstrom": 14.195, "positions_angstrom": {"As": [[5.88, 0.09, 4.32], [12.84, 1.45, 6.84], [12.75, 0.51, 2.8], [3.03, 9.31, 0.16], [13.52, 5.6, 5.47], [12.53, 13.33, 9.09], [1.25, 8.58, 11.59], [9.25, 12.79, 12.8], [10.69, 10.65, 7.07], [0.99, 11.8, 9.72], [2.42, 9.33, 6.28], [4.58, 3.38, 6.36], [7.72, 9.14, 4.2], [4.79, 11.5, 6.0], [0.34, 3.22, 9.1], [1.08, 12.74, 2.79], [8.84, 1.82, 12.33], [4.44, 8.59, 10.34], [10.16, 0.86, 5.0], [4.22, 12.17, 2.21], [7.19, 6.32, 10.66], [10.81, 10.22, 11.57], [2.69, 1.67, 11.17], [0.37, 9.22, 2.86], [8.07, 3.5, 9.38], [6.55, 0.82, 7.71], [7.93, 7.85, 1.02], [9.94, 0.82, 1.17], [10.89, 8.3, 2.89], [3.82, 4.92, 3.08], [2.46, 13.99, 13.89], [0.14, 3.94, 2.7], [11.77, 6.7, 11.21], [5.6, 5.32, 0.03], [2.04, 6.17, 7.42], [6.25, 13.39, 10.62], [11.49, 7.31, 7.84], [7.17, 10.33, 12.24]], "S": [[8.27, 13.62, 0.47], [7.38, 3.94, 4.94], [5.88, 3.7, 12.65], [11.57, 9.38, 8.74], [12.58, 9.33, 1.75], [9.51, 10.12, 3.23], [3.72, 7.6, 7.04], [8.36, 5.62, 8.77], [13.27, 12.17, 10.92], [7.29, 13.65, 6.02], [9.09, 4.04, 6.06], [1.55, 6.04, 5.21], [6.27, 12.3, 3.23], [3.28, 10.94, 7.63], [9.26, 2.74, 0.16], [3.89, 9.91, 4.62], [8.54, 8.21, 6.12], [1.18, 10.35, 1.03], [10.19, 7.73, 0.8], [9.19, 2.58, 7.51], [14.13, 12.38, 7.78], [6.52, 11.15, 10.21], [12.33, 8.68, 12.21], [7.95, 0.12, 9.33], [2.57, 10.33, 12.35], [13.05, 6.52, 9.34], [13.55, 13.14, 1.37], [5.49, 4.7, 10.9], [12.29, 5.26, 0.05], [3.29, 4.32, 7.94], [4.88, 10.53, 0.75], [11.92, 2.4, 4.99], [3.14, 13.71, 11.7], [7.82, 5.8, 0.07], [13.05, 5.73, 3.26], [5.95, 7.4, 9.14], [7.66, 7.11, 3.16], [0.61, 1.3, 10.31], [10.51, 12.5, 8.34], [5.89, 5.13, 5.76]], "Se": [[0.83, 2.47, 6.84], [2.91, 6.87, 11.1], [12.87, 3.32, 0.85], [9.7, 3.68, 11.13], [12.98, 7.88, 6.02], [8.35, 10.02, 7.35], [2.21, 2.15, 13.51], [13.5, 5.49, 12.35], [8.88, 1.71, 3.14], [5.61, 8.45, 12.45], [0.17, 11.13, 4.35], [10.79, 0.37, 12.2], [8.87, 8.74, 11.66], [4.52, 14.19, 0.91], [0.87, 9.39, 9.36], [1.93, 5.01, 1.51], [3.32, 2.93, 4.33], [5.46, 3.7, 1.8], [0.54, 0.48, 4.16], [3.76, 13.64, 5.34], [12.19, 2.96, 8.63], [11.27, 13.2, 3.99], [4.73, 13.74, 8.78], [10.72, 11.21, 13.79]]}}, "density": {"method": "The volume that VASP's r²SCAN+rVV10 gave after the learned potential's quench.", "known_error": "It was about 4% under the measured density in 32 chalcogenide glasses and films.", "g_per_cm3": 3.5}, "thermal_conductivity": {"method": "Calculated by the harmonic theory of Allen and Feldman, in r²SCAN+rVV10 without spin, by our plane-wave PAW DFT code. That relaxed the cell's atoms again at its volume, to 0.003 eV/Å, and found its force constants by perturbation theory, at 300 eV and Γ. They were interpolated to 4×4×4 wavevectors, with the long-ranged forces of the Born charges. A mode's diffusivity sums its couplings to the others by the heat flux, and we gave that sum's delta function a Gaussian's standard deviation of 0.49 meV, which is four spacings of the lower half of the modes. The modes have Bose–Einstein statistics, and the structure is frozen at every temperature. Anharmonicity, the long free paths of sound waves, any electrons' heat and a film's interfaces are left out.", "known_error": "It usually reads low, and it failed its check on changes. For about 35 chalcogenide glasses and films at room temperature, it gave a median of about 0.75 of the measured value, and 0.6 to 1.15 for eight in ten. Most bulk selenides read about 0.7, as did Ge₂Sb₂Te₅, the best-measured film, while one laboratory's films and two Te-rich glasses mostly read high. It followed the changes among bulk Ge–Ga–Se glasses, but among like tellurides it did worse than assuming none. Other temperatures are unchecked, and many such glasses soften or crystallise below 600 K.", "at_300_k_w_per_m_k": 0.153, "along_x_y_and_z_at_300_k_w_per_m_k": [0.15, 0.125, 0.185], "by_temperature_w_per_m_k": {"100 K": 0.134, "150 K": 0.144, "200 K": 0.149, "250 K": 0.152, "300 K": 0.153, "400 K": 0.155, "500 K": 0.156, "600 K": 0.156}}, "dielectric_response": {"method": "Perturbation theory in r²SCAN+rVV10 by our DFT code, on one shifted k-point, with the ions' part from the harmonic modes at Γ. One soft mode can dominate that part in a cell.", "known_error": "These weren't checked against measurements, and defect levels in a quenched cell's gap can inflate them. In 99 chalcogenide cells the electronic constant was a median 6% above that of a method in VASP, and the static one 9%.", "electronic_dielectric_constant": 6.47, "static_dielectric_constant": 8.84, "mean_born_charges_e": {"As": 1.88, "S": -1.17, "Se": -1.03}}, "notes_on_the_results": {"remarks": ["One melt gave no relaxation. The relaxation stalled."]}, "run_times": ["r²SCAN+rVV10 relaxation, perturbation theory with a field and Allen–Feldman sums in our DFT code (102 atoms): 838 s on 16 vCPUs (AMD EPYC)."]}